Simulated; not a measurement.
{"formula": "HfNbGe", "space_group": "I4/mmm", "property": "relaxed structure and formation energy", "method": {"name": "r²SCAN", "program": "dft", "known_error": "On alloys and other crystals with few anions or none in our tests, it missed measured formation enthalpies by 0.05 eV per atom and volumes by 1.5% on average. Its competing phases and elements may have used one too. Put on one zero, their energies agreed within 0.13 meV per atom in nine of ten, but about one magnetic run in fifty ended in another state."}, "notes": ["A learned potential took the relaxation's first steps, and DFT finished it. No distortion of lower symmetry was looked for, except any that an order of spins or orbitals brings, so the crystal may be unstable against one.", "The values with spin–orbit coupling rest on a further run, with no atom moved. All the others leave it out.", "The hull is built from a list of measured and predicted phases of these elements, in the same method. Most of those were relaxed by a learned potential and then loosely by DFT, which in a few left the potential's cell as it was.", "In our tests the cohesive energies of 22 transition metals missed by 0.4 eV per atom on average, and a compound carries its elements' errors in proportion.", "The states at the Fermi level are averaged over about 0.1 eV.", "The formation energy is relative to hcp Hf, bcc Nb and diamond Ge."], "values": {"formation_energy_eV_per_atom": -0.688, "energy_above_hull_meV_per_atom": 7, "cohesive_energy_eV_per_atom": 6.25, "band_gap_eV": 0.0, "states_at_fermi_level_per_eV_per_atom": 0.45, "unenhanced_sommerfeld_coefficient_mJ_per_K2_per_mol_of_atoms": 1.05, "density_g_per_cm3": 10.44, "volume_Å3_per_atom": 18.23, "magnetic_order": "none", "formation_energy_with_spin_orbit_eV_per_atom": -0.69, "band_gap_with_spin_orbit_eV": 0.0, "states_at_fermi_level_with_spin_orbit_per_eV_per_atom": 0.45, "dimensions_of_bonding": 3, "is_polar": false, "nearest_neighbours_Å": {"Nb–Nb": 2.72, "Hf–Ge": 2.76}, "neighbours": {"Hf": "5 Ge (1 at 2.76 and 4 at 2.79 Å), 4 Nb at 3.24 Å and 4 Hf at 3.48 Å", "Nb": "4 Nb at 2.72 Å, 4 Ge at 2.79 Å and 4 Hf at 3.24 Å [distorted cuboctahedron]", "Ge": "5 Hf (1 at 2.76 and 4 at 2.79 Å) and 4 Nb at 2.79 Å"}, "shortest_distances_of_other_pairs_Å": {"Ge–Ge": 3.85}, "lowest_mixture_of_other_formulas": [{"formula": "Hf3Nb2Ge3", "space_group": "P6_3/mcm", "share_of_atoms": 0.889, "formation_energy_eV_per_atom": -0.728, "structure_is_from": "our own calculations"}, {"formula": "Nb", "share_of_atoms": 0.111}], "energy_above_that_mixture_meV_per_atom": -41}, "structure": {"cell": {"a": 3.847, "c": 14.782}, "sites": [["Hf", "4e", 0, 0, 0.1768], ["Nb", "4c", 0, 0.5, 0], ["Ge", "4e", 0, 0, 0.3636]], "relaxed_in": "r²SCAN", "before_relaxation": {"source": "a calculated one, made by putting other elements into a structure from the Materials Project or the Crystallography Open Database and relaxing it with the learned potential PET-OMat", "space_group": "I4/mmm", "cell": {"a": 3.856, "c": 14.916}, "sites": [["Hf", "4e", 0, 0, 0.1781], ["Nb", "4c", 0, 0.5, 0], ["Ge", "4e", 0, 0, 0.3634]]}}, "notes_on_the_results": {"notes": ["The crystal lies 7 meV per atom above another structure of this formula, one built by analogy with a form of ZrMnGe, in space group Pnma. That structure has a formation energy of −0.696 eV per atom and 18.2 Å³ per atom, and is listed with 12 atoms in its primitive cell. On its own mesh of k-points, that structure's gap is zero in r²SCAN.", "The relaxed crystal is itself among the listed phases, one from Alexandria.", "No lower state came from starting with parallel or opposed spins."]}, "run_times": {"relaxation_and_ground_state": ["The learned potential PET-MAD, first guess at the structure, which DFT may not use (6 atoms): 10 s on 4 vCPUs (Intel Xeon).", "r²SCAN single point, 13 runs: from 5 s (6 atoms, 392 k-points, light settings) to 94 s (12 atoms, 288 k-points, spin-polarised, light settings) on 4 vCPUs, summing to 4.0 min.", "r²SCAN relaxation (6 atoms, 400 k-points, 5 steps): 27 s on 4 vCPUs (Intel Xeon Platinum 8259CL).", "r²SCAN single point with band energies (6 atoms, 400 k-points, bands at 172 k-points): 8 s on 4 vCPUs (AMD EPYC 9R45).", "r²SCAN single point with density of states (6 atoms, 243 k-points, 1,944-point k-mesh for the density of states): 8 s on 4 vCPUs (AMD EPYC 9R45).", "r²SCAN+SOC single point with density of states (6 atoms, 243 k-points, 1,944-point k-mesh for the density of states): 42 s on 4 vCPUs (Intel Xeon 6975P-C).", "Together these used 23 vCPU-minutes."]}}